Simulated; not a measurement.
{"formula": "Fe4Al13", "space_group": "C2/m", "property": "dilute substitutional solute", "of": {"solute": "Se"}, "method": {"name": "r²SCAN supercell, relaxed in a fixed cell and corrected for its strain", "program": "dft", "known_error": "In pure non-magnetic metals, plain r²SCAN missed 22 measured heats of solution by 0.13 eV on average and up to 0.5, 32 changes of volume by 0.6 Å³ and up to 3.8, with transition metals' the worst, and 18 bindings with a vacancy by 0.07 eV and up to 0.2, and all three heats at saturation were 0.3 to 0.7 eV too high; no compound was checked; no magnet was checked in this functional."}, "notes": ["An element's sites are numbered in the order in which the structure lists them.", "The remaining notes are on the crystal's structure and ground state.", "r²SCAN can give a metal moments that are too large, or that the real one lacks, and can choose the wrong order."], "caution": "The crystal's structure or ground state is in some doubt; see the notes after the results.", "values": {"heat_of_solution_from_its_element_eV": null, "heat_of_solution_at_saturation_eV": null, "change_of_volume_Å3_per_solute_atom": null}, "structure": {"cell": {"a": 15.318, "b": 8, "c": 12.318, "beta": 107.78}, "sites": [["Fe", "4i", 0.0967, 0, 0.5144], ["Fe", "4i", 0.098, 0, 0.8764], ["Fe", "4i", 0.4091, 0, 0.512], ["Fe", "4i", 0.4153, 0, 0.118], ["Fe", "8j", 0.1805, 0.2942, 0.2233], ["Al", "2a", 0, 0, 0], ["Al", "4h", 0, 0.251, 0.5], ["Al", "4i", 0.0207, 0, 0.671], ["Al", "4i", 0.1743, 0, 0.2186], ["Al", "4i", 0.1945, 0, 0.7287], ["Al", "4i", 0.2599, 0, 0.5441], ["Al", "4i", 0.2629, 0, 0.9637], ["Al", "4i", 0.415, 0, 0.7135], ["Al", "4i", 0.4259, 0, 0.9202], ["Al", "4i", 0.4338, 0, 0.3265], ["Al", "8j", 0.0072, 0.2342, 0.1688], ["Al", "8j", 0.1318, 0.2134, 0.3907], ["Al", "8j", 0.1376, 0.2185, 0.0225], ["Al", "8j", 0.1779, 0.2794, 0.8352], ["Al", "8j", 0.1854, 0.2828, 0.6113]], "relaxed_in": "r²SCAN", "starting_structure": "a calculated one from the Materials Project"}, "ground_state": {"method": "r²SCAN", "program": "dft", "energy_above_hull_meV_per_atom": 0, "magnetic_order": "antiferromagnetic", "kind_of_order_is_decided_in_this_method": false}, "notes_on_the_results": {"notes": ["One atom of Se took the place of one of Al or Fe in an antiferromagnetic supercell of 204 atoms that repeats every 8.6 Å, and the atoms were relaxed in the fixed cell. Each of 20 unlike sites was calculated.", "With the Se on Al4, a check fails. It changes the moments of atoms over 5.1 Å away by up to 0.3 μB, so the supercell has left the crystal's magnetic state. With the Se on Al10, a check fails. It changes the moments of atoms over 5.2 Å away by up to 0.3 μB, so the supercell has left the crystal's magnetic state. With the Se on Al14 or Al2, a check fails. It changes the moments of atoms over 5.0 Å away by up to 0.4 μB, so the supercell has left the crystal's magnetic state. With the Se on Fe2, a check fails. It changes the moments of atoms over 5.4 Å away by up to 0.3 μB, so the supercell has left the crystal's magnetic state. With the Se on Fe1, a check fails. It changes the moments of atoms over 5.0 Å away by up to 0.7 μB, so the supercell has left the crystal's magnetic state. With the Se on Al15 or Al13, a check fails. It changes the moments of atoms over 5.1 Å away by up to 0.4 μB, so the supercell has left the crystal's magnetic state. With the Se on Fe4, a check fails. It changes the moments of atoms over 5.4 Å away by up to 1.2 μB, so the supercell has left the crystal's magnetic state. With the Se on Fe3, a check fails. It changes the moments of atoms over 5.1 Å away by up to 0.7 μB, so the supercell has left the crystal's magnetic state. So the numbers below are only as calculated, and none counts as a value.", "Its heat of solution on Al1 is 0.91 eV, counted from trigonal Se (space group P3_121). That is for the growth of the host that favours the solute most, with a chemical potential, counted from the element at 0 K, of −0.15 eV for Al, in equilibrium with solid FeAl₂ (structure by analogy). The heat would be 1.08 eV on Al3, 1.09 eV on Al4, 1.25 eV on Al10, 1.26 eV on Al7, 1.28 eV on Al14, 1.29 eV on Al11, 1.39 eV on Al6, 1.39 eV on Fe2, 1.46 eV on Fe1, 1.46 eV on Al15, 1.47 eV on Al13, 1.51 eV on Al12, 1.52 eV on Fe4, 1.58 eV on Al5, 1.71 eV on Al2, 1.83 eV on Fe3, 1.91 eV on Al8, 1.92 eV on Al9 and 1.97 eV on Fe5, in the growth that favours each. So those differences needn't be site preferences. The Se prefers the site of Al1 to that of Fe2 by 0.97 eV where the host is grown poorest in Al, and the site of Al1 to that of Fe2 by 0.34 eV where it is poorest in Fe. At saturation the heat on Al1 is 2.49 eV, with chemical potentials, counted from the elements at 0 K, of −1.58 eV for Se and −0.15 eV for Al, in equilibrium with solid FeAl₂ (structure by analogy) and solid Al₇Se₁₀ (structure by analogy). That heat depends on how stable solid FeAl₂ and solid Al₇Se₁₀ really are, for which only a predicted structure was used. The higher the heat at saturation, the less dissolves.", "With the Se on Al1, relaxing moves the nearest atoms: 2 Fe by 0.04 Å outwards; 8 Al by 0.04 Å outwards on average. The Se stays on the site, and as nearest neighbours has 2 Fe at 2.48 Å and 8 Al at 2.71 to 2.84 Å. By the cell's stress and the host's bulk modulus, each atom of Se would swell the crystal by 2.8 Å³, or 20% of a mean atom's volume. The Se has next to no moment.", "On Al3 the Se would change the volume by +2.8 Å³, and has 3 Fe at 2.41 to 2.46 Å and 7 Al at 2.56 to 2.99 Å. On Al7 it would change the volume by +5.5 Å³, ends 0.79 Å off the site, and has 2 Fe at 2.41 Å and 4 Al at 2.62 to 2.66 Å.", "With the Se on Al8, a check fails. It changes the moments of atoms over 5.2 Å away by up to 0.3 μB, so the supercell has left the crystal's magnetic state. With the Se on Fe5, a check fails. It changes the moments of atoms over 5.0 Å away by up to 0.6 μB, so the supercell has left the crystal's magnetic state. That bears only on a much dearer site's figure.", "No site between the atoms was calculated. Each cell was relaxed again after the Se had been pushed 0.3 Å off its place, so that no symmetry could hold it. That relaxation gained 0.02 eV for the lone Se on Al14, but a later run or check failed there, so the results above leave that out. A lower form may still have been missed. Zero-point motion and the entropy of vibrations are left out.", "The remaining notes are on the crystal's structure and ground state.", "The magnetic order is undecided, since the lowest states are too close to rank with confidence."]}, "run_times": {"this_property": ["Choice of a supercell, 2 runs: 1 to 2 s each on 16 vCPUs (AMD EPYC).", "r²SCAN single point (102 atoms, 96 k-points, spin-polarised): 5.5 min on 16 vCPUs (AMD EPYC).", "r²SCAN single point, 2 runs (102 atoms, 96 k-points, spin-polarised): 4.6 to 5.0 min each on 16 vCPUs (AMD EPYC).", "r²SCAN single point, 21 runs (204 atoms, 48 k-points, spin-polarised): 15 to 67 min each on 32 vCPUs, summing to 12 h.", "r²SCAN relaxation in a fixed cell, 61 runs (204 atoms, 6 k-points, spin-polarised): from 6.1 min (5 steps) to 37 min (20 steps) on 16 vCPUs (AMD EPYC), summing to 13 h.", "Together these used 599 vCPU-hours.", "Its runs, timed or not, include those on the perfect crystal, but not any shared ones behind its elements' energies and its competing phases."]}}